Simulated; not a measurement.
{"formula": "Cr2MnCo", "space_group": "F-43m", "property": "orbital make-up of the electronic states", "method": {"name": "r²SCAN, with Löwdin's projections of the states", "program": "our DFT code", "known_error": "In our tests on 61 crystals, our DFT code and VASP agreed within 0.05 eV on a centre and 1 point on a share nine times in ten, but another choice of orbitals often changes a share by 10 to 60% of itself, and typically moves a centre by 0.1 eV, or by 0.3 for an early metal's d and 0.7 for a metal's p."}, "notes": ["Our DFT code projects the states on free atoms' orbitals, made orthogonal by Löwdin's method, and our own script averages over energy, so counts and shares are approximate.", "A shell's centre is the mean energy of the middle 80% of its filled states, over all its element's atoms, and its marks are the means around their 10% and 90% points. Its count includes its share of the bonds, so a formally empty shell has one too.", "Energies are from the Fermi level, and states are counted down to −12 eV, or −17 for Cr 3d. A shell may have gaps between its marks, so its centre is a mean and needn't be a level. Weight in a distant band can pull a mark far out, and the centre too.", "Densities of states are of both spins, and are converged to about 5%, except beside narrow peaks and in dips. Those at the Fermi level are averaged over about 0.1 eV, so beside a steep edge they take in its tail.", "The rest of the states lies in shells that aren't named, such as most elements' outer s, or in no orbital, as between the atoms. Most metals' empty p shells aren't projected on, so their neighbours' counts and shares take in part of that weight.", "The remaining notes are on the crystal's structure and ground state.", "r²SCAN puts the magnetic metals Cr, Fe and Co too low in energy beside many of their compounds, so one that has been made can seem unstable, most of all where that element is among its competing phases.", "r²SCAN can give a metal moments that are too large, or that the real one lacks, and can choose the wrong order.", "r²SCAN's large moments on Cr made several metals' volumes over 5% too large in our tests."], "values": {"filled_shells": {"Cr 3d": {"electrons_per_atom": 5.1, "centre_eV": -2.17, "lower_mark_eV": -3.9, "upper_mark_eV": -0.6}, "Mn 3d": {"electrons_per_atom": 5.7, "centre_eV": -2.62, "lower_mark_eV": -4.1, "upper_mark_eV": -1.0}, "Co 3d": {"electrons_per_atom": 7.8, "centre_eV": -1.94, "lower_mark_eV": -3.8, "upper_mark_eV": -0.7}}, "states_at_the_fermi_level_per_eV_per_atom": 0.78, "mean_states_per_eV_per_atom_in_ranges_from_the_fermi_level": {"−1.5 to 0 eV": 1.53, "−0.3 to 0 eV": 0.91, "0 to 0.3 eV": 0.59, "0 to 1.5 eV": 0.59}, "shares_at_the_fermi_level_percent": {"Cr 3d": 51, "Co 3d": 24, "Mn 3d": 12, "the rest": 12}, "states_at_the_fermi_level_per_eV_per_atom_of_its_element": {"Cr 3d": 0.81, "Mn 3d": 0.39, "Co 3d": 0.75}}, "structure": {"cell": {"a": 5.842}, "sites": [["Cr", "4a", 0, 0, 0], ["Cr", "4c", 0.25, 0.25, 0.25], ["Mn", "4b", 0.5, 0.5, 0.5], ["Co", "4d", 0.75, 0.75, 0.75]], "relaxed_in": "r²SCAN", "starting_structure": "a calculated one from the Open Quantum Materials Database"}, "ground_state": {"method": "r²SCAN", "program": "our DFT code", "energy_above_hull_meV_per_atom": 120, "magnetic_order": "ferrimagnetic"}, "notes_on_the_results": {"notes": ["Within 1.5 eV of the Fermi level the density of states, per eV and atom and averaged over about 0.1 eV, is highest (3.42) at −1.20 eV. It stays above half of that from −1.48 to −0.98 eV. Within 1.5 eV of the Fermi level it is lowest (0.13) at +0.55 eV."]}, "run_times": {"this_property": ["Our DFT code, r²SCAN single point with density of states (4 atoms, 11×11×11 k-mesh, 19×19×19 k-mesh for the density of states, spin-polarised): 90 s on 4 vCPUs (Intel Xeon)."]}}